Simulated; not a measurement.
{"formula": "BiP3O9", "space_group": "P2_1/c", "property": "lattice thermal conductivity", "of": {"temperature_K": 600}, "method": {"name": "the phonons' Boltzmann equation with three-phonon, four-phonon and isotope scattering, and wave-like tunnelling between branches, on forces from r²SCAN", "program": "The DFT code, and phono3py 4.13, with our own scripts for the force constants, the four-phonon rates and the isotopes' scattering", "known_error": "In our test of r²SCAN near 300 K on 7 crystals with such strongly damped phonons, it was typically a factor of 1.4 from the measured value, and mostly too low. Our first tests had four-phonon rates from the quartic constants alone. With this record's method, on r²SCAN's or r²SCAN+rVV10's forces from the DFT code, 68 crystals' conductivities near 300 K lay a median of 12% above their measured values, and missed them by a factor of 1.3 on average. Most of those have no molecular ion."}, "notes": ["The conductivity is a mean over directions, for the perfect lattice as it is at 0 K, whether or not that survives to this temperature.", "The force constants were fitted to the forces in 70 randomly displaced supercells, with Born charges found by perturbation theory with r²SCAN.", "The strongest bonds set the cubic forces' share, which says little of a loosely held atom.", "The carriers' medians are weighted by the heat that each mode carries, and that of the free path needn't be the product of the other two. These medians follow whichever modes still carry the heat, so more scattering can raise them.", "Branches are counted from the lowest at each wavevector.", "The phonons' mesh has 75 wavevectors, and a listed mode's share of the heat is that of all its equivalent wavevectors together. The modes nearest Γ also stand for the longer waves that the mesh misses, so their shares, and those of the lowest frequencies, depend on the mesh.", "Tunnelling between branches is in the conductivity, and is left out of the shares of the heat and of the medians.", "Wavevectors q are in the reciprocal axes of the conventional cell.", "The vibrations are calculated without spin–orbit coupling, which can shift them with such heavy atoms.", "The remaining notes are on the crystal's structure and ground state.", "With spin–orbit coupling a gap in r²SCAN is usually too narrow, so it needn't be nearer the real one than the gap without."], "caution": "Some of these results are doubtful; see the notes after them.", "values": {"conductivity_W_per_m_K": 1.1, "conductivity_by_axis_W_per_m_K": {"a": 0.98, "b": 1.4, "c": 0.96}, "principal_conductivities_W_per_m_K": [0.9, 1.0, 1.4], "isotopically_pure_conductivity_W_per_m_K": 1.1, "conductivity_in_100_nm_grains_W_per_m_K": 1.0, "conductivity_by_axis_within_one_100_nm_grain_W_per_m_K": {"a": 0.93, "b": 1.3, "c": 0.88}, "frequency_below_which_heat_is_carried_in_100_nm_grains_cm-1": {"50%": 52, "90%": 778}, "percent_of_heat_by_the_lowest_three_branches_in_100_nm_grains": 50, "lattice_thermal_diffusivity_mm2_per_s": 0.41, "isochoric_heat_capacity_MJ_per_m3_K": 2.67, "heat_carriers": {"median_free_path_nm": 6.0, "median_speed_km_per_s": 1.9, "median_lifetime_ps": 2.8, "percent_of_heat_capacity_that_carries_half_the_heat": 0.97}, "frequency_below_which_heat_is_carried_cm-1": {"50%": 50, "90%": 744}, "percent_of_heat_by_frequency_cm-1": {"0 to 200": 79, "200 to 400": 6, "400 to 600": 4, "600 to 800": 2, "800 to 1000": 1, "1000 to 1200": 4, "over 1200": 3}, "percent_of_heat_by_branch": {"1": 28, "2": 17, "3": 9, "4": 5, "5": 6, "6": 2, "7 to 156": 33}, "modes_that_carry_the_most_heat": [{"branch": 1, "at": "q = (0, 1/5, 0)", "equivalent_wavevectors": 2, "frequency_cm-1": 19, "speed_km_per_s": 2.2, "lifetime_ps": 17, "percent_of_heat": 4.2}, {"branch": 1, "at": "q = (0, 0, 1/3)", "equivalent_wavevectors": 2, "frequency_cm-1": 14, "speed_km_per_s": 1.8, "lifetime_ps": 29, "percent_of_heat": 3.7}, {"branch": 1, "at": "q = (0, 1/5, 1/3)", "equivalent_wavevectors": 4, "frequency_cm-1": 23, "speed_km_per_s": 2.0, "lifetime_ps": 10, "percent_of_heat": 3.2}, {"branch": 1, "at": "q = (1/5, 0, 0)", "equivalent_wavevectors": 2, "frequency_cm-1": 16, "speed_km_per_s": 2.0, "lifetime_ps": 15, "percent_of_heat": 2.9}, {"branch": 2, "at": "q = (0, 0, 1/3)", "equivalent_wavevectors": 2, "frequency_cm-1": 19, "speed_km_per_s": 2.2, "lifetime_ps": 13, "percent_of_heat": 2.6}, {"branch": 2, "at": "q = (1/5, 0, 0)", "equivalent_wavevectors": 2, "frequency_cm-1": 16, "speed_km_per_s": 1.8, "lifetime_ps": 17, "percent_of_heat": 2.6}, {"branch": 1, "at": "q = (1/5, 1/5, 0)", "equivalent_wavevectors": 4, "frequency_cm-1": 30, "speed_km_per_s": 2.4, "lifetime_ps": 5.5, "percent_of_heat": 2.5}, {"branch": 2, "at": "q = (0, 1/5, 0)", "equivalent_wavevectors": 2, "frequency_cm-1": 26, "speed_km_per_s": 2.6, "lifetime_ps": 7.1, "percent_of_heat": 2.4}], "heat_capacity_weighted_anharmonic_linewidth_percent_of_frequency": 4.4, "cubic_forces_at_classical_thermal_displacements_percent_of_harmonic": 18, "four_phonon_percent_of_heat_carrying_phonons_scattering": 12, "tunnelling_percent_of_conductivity": 39}, "structure": {"cell": {"a": 7.19, "b": 6.946, "c": 13.769, "beta": 93.43}, "sites": [["Bi", "4e", 0.242, 0.1366, 0.0677], ["P", "4e", 0.234, 0.6859, 0.3637], ["P", "4e", 0.2939, 0.1023, 0.3235], ["P", "4e", 0.2943, 0.6079, 0.1588], ["O", "4e", 0.0869, 0.6113, 0.4273], ["O", "4e", 0.189, 0.5946, 0.8428], ["O", "4e", 0.1978, 0.5866, 0.2602], ["O", "4e", 0.207, 0.0343, 0.5886], ["O", "4e", 0.2162, 0.1786, 0.228], ["O", "4e", 0.2838, 0.2312, 0.4083], ["O", "4e", 0.2981, 0.6863, 0.6307], ["O", "4e", 0.4299, 0.6596, 0.4032], ["O", "4e", 0.4991, 0.5302, 0.1898]], "relaxed_in": "r²SCAN", "starting_structure": "a measured one from the Crystallography Open Database"}, "ground_state": {"method": "r²SCAN", "program": "dft", "energy_above_hull_meV_per_atom": 0, "magnetic_order": "none"}, "notes_on_the_results": {"notes": ["The isotopes' scattering is by Tamura's formula, with each atom's density of modes from our own sum over 6,410 wavevectors, in place of phono3py's widths.", "The four-phonon rates are our own sum of the golden rule. Beside the quartic constants, their amplitude has the cubic ones in second order, which cancel much of the quartic term where stiff bonds swing.", "Resonances, which the three-phonon rates already count, are subtracted from the four-phonon ones, and a rate that then falls below zero is set to zero.", "The direction of the lowest principal value lies 39° from the normal to a and b.", "The mean conductivity may not be converged, since in the relaxation-time approximation it changes by 15% between a coarser mesh of phonons and this one.", "The values by direction may not be converged either, since the mesh of phonons has only 75 wavevectors.", "The values along a and b are rough, since in the relaxation-time approximation they change by up to 24% between a coarser mesh of phonons and this one.", "The conductivity would be 9% higher without four-phonon scattering, and 1% lower in the relaxation-time approximation.", "Our own correction for the longest sound waves, which phono3py's mesh samples poorly, gives 11% of the conductivity.", "The grains' walls are taken to scatter every phonon. The conductivity in grains includes 0.44 W/(m K) of tunnelling, which was calculated again with the walls' scattering added to the modes' widths. The values by axis within one grain include tunnelling.", "Tunnelling isn't calculated again for the mean values without four-phonon scattering and with one isotope of each element, but is held at 0.44 W/(m K).", "By the fitted force constants, the lowest optical mode at Γ is 35 cm⁻¹, moving the atoms mostly along a, with 39% of its kinetic energy on Bi, 37% on O and 24% on P; and the lowest mode of the waves that double the cell, at q = (0, 0, 1/2), is 21 cm⁻¹, moving the atoms mostly along a, with 46% of its kinetic energy on Bi, 33% on O and 21% on P. Under 40 cm⁻¹ the fit can be off by tens of cm⁻¹, and can hide a weak instability. A mode can be low because its atoms are heavy, so these shares needn't show which atom is held most loosely.", "At 600 K its phonons are strongly damped. Heat then also shifts their frequencies, which is left out, and can change the value by a third or more.", "A separate calculation of its harmonic spectrum, by frozen waves, found no imaginary mode at its own wavevectors.", "The remaining notes are on the crystal's structure and ground state.", "The ground state's band edges weren't searched for again with spin–orbit coupling, so its gap with that may be too wide.", "Without spin–orbit coupling, a wide gap in r²SCAN of an oxide of Bi is typically within about 10% of the measured edge of absorption."]}, "run_times": {"this_property": ["Drawing of randomly displaced supercells: 10 s on 4 vCPUs (AMD EPYC).", "r²SCAN single point, 74 runs: from 10 s (156 atoms, 2 k-points) to 99 s (260 atoms, 6 k-points) on 16 vCPUs, summing to 37 min.", "r²SCAN DFPT permittivity and Born charges with their ground state (52 atoms, 18 k-points, further k-points of its own for the field's response): 31 s on 16 vCPUs (AMD EPYC).", "phono3py and our own script, phonon Boltzmann transport with three-phonon scattering and randomly sampled four-phonon processes, after a fit of force constants to given forces (52 atoms, 75 three-phonon q-points): 34 min on 16 vCPUs (AMD EPYC).", "Together these used 19 vCPU-hours."]}}